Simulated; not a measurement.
{"formula": "Pd3Cu4Ag", "space_group": "I4/mmm", "property": "relaxed structure and formation energy", "method": {"name": "r²SCAN", "program": "dft", "known_error": "On alloys and other crystals with few anions or none in our tests, it missed measured formation enthalpies by 0.05 eV per atom and volumes by 1.5% on average. Its competing phases and elements may have used any of our builds. Put on one zero, their energies agreed within 0.13 meV per atom in nine of ten, but about one magnetic run in fifty ended in another state."}, "notes": ["A learned potential took the relaxation's first steps, and DFT finished it. No distortion of lower symmetry was looked for, except any that an order of spins or orbitals brings, so the crystal may be unstable against one.", "The hull is built from a list of measured and predicted phases of these elements, in the same method. Most of those were relaxed by a learned potential and then loosely by DFT, which in a few left the potential's cell as it was.", "In our tests the cohesive energies of 22 transition metals missed by 0.4 eV per atom on average, and a compound carries its elements' errors in proportion.", "The states at the Fermi level are averaged over about 0.1 eV.", "A label such as Pd1 counts that element's sites, in the structure's order.", "The formation energy is relative to fcc Pd (ferromagnetic in r²SCAN, unlike the real metal; the moments lower that metal by about 10 meV per Pd atom), fcc Cu and fcc Ag.", "Our list of phases has no other structure of this formula, so none was compared."], "values": {"formation_energy_eV_per_atom": -0.097, "energy_above_hull_meV_per_atom": 13, "cohesive_energy_eV_per_atom": 3.94, "band_gap_eV": 0.0, "states_at_fermi_level_per_eV_per_atom": 0.23, "unenhanced_sommerfeld_coefficient_mJ_per_K2_per_mol_of_atoms": 0.55, "density_g_per_cm3": 10.5, "volume_Å3_per_atom": 13.46, "magnetic_order": "none", "dimensions_of_bonding": 3, "is_polar": false, "nearest_neighbours_Å": {"Pd–Cu": 2.57, "Cu–Ag": 2.61}, "neighbours": {"Pd1": "8 Cu at 2.61 Å, 2 Pd at 2.99 Å and 4 Ag at 2.99 Å", "Pd2": "8 Cu (4 at 2.57 and 4 at 2.58 Å), 5 Pd at 2.99 Å and 1 Ag at 3.01 Å", "Cu": "6 Pd (2 at 2.57, 2 at 2.58 and 2 at 2.61 Å), 2 Ag at 2.61 Å and 6 Cu (1 at 2.94, 4 at 2.99 and 1 at 3.07 Å)", "Ag": "8 Cu at 2.61 Å and 6 Pd (4 at 2.99 and 2 at 3.01 Å)"}, "lowest_mixture_of_other_formulas": [{"formula": "Pd3Cu4", "space_group": "R-3", "share_of_atoms": 0.7, "formation_energy_eV_per_atom": -0.121, "structure_is_from": "Alexandria"}, {"formula": "PdAg3", "space_group": "P4/mmm", "share_of_atoms": 0.167, "formation_energy_eV_per_atom": -0.075, "structure_is_by_analogy": true}, {"formula": "PdCu3", "space_group": "P4/mmm", "share_of_atoms": 0.133, "formation_energy_eV_per_atom": -0.102, "structure_is_from": "the Materials Project"}], "energy_above_that_mixture_meV_per_atom": 13}, "structure": {"cell": {"a": 4.235, "c": 12.01}, "sites": [["Pd", "2a", 0, 0, 0], ["Pd", "4e", 0, 0, 0.2491], ["Cu", "8g", 0, 0.5, 0.1277], ["Ag", "2b", 0, 0, 0.5]], "relaxed_in": "r²SCAN", "before_relaxation": {"source": "a calculated one from the Alexandria database", "space_group": "I4/mmm", "cell": {"a": 4.297, "c": 12.143}, "sites": [["Pd", "2a", 0, 0, 0], ["Pd", "4e", 0, 0, 0.2491], ["Cu", "8g", 0, 0.5, 0.1277], ["Ag", "2b", 0, 0, 0.5]]}}, "notes_on_the_results": {"notes": ["No lower state came from starting with parallel spins."]}, "run_times": {"relaxation_and_ground_state": ["The learned potential PET-MAD, first guess at the structure, which DFT may not use (8 atoms): 13 s on 4 vCPUs (AMD EPYC).", "r²SCAN single point, 5 runs (8 atoms): from 7 s (288 k-points, light settings) to 15 s (800 k-points) on 4 vCPUs (AMD EPYC), summing to 53 s.", "r²SCAN relaxation (8 atoms, 400 k-points, 5 steps): 18 s on 4 vCPUs (AMD EPYC).", "r²SCAN single point with band energies (8 atoms, 400 k-points, bands at 184 k-points): 22 s on 4 vCPUs (AMD EPYC).", "Together these used 7.1 vCPU-minutes."]}}